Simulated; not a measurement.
{"formula": "Ce3Al", "space_group": "P2_1/m", "property": "magnetic ordering temperature, exchange couplings and magnons", "method": {"name": "r²SCAN linear response, with a classical Monte Carlo", "program": "The DFT code and UppASD 6.0.2"}, "notes": ["These values belong to the calculated collinear order, which may well not be the real one, and another order would have others.", "The spins are turned slightly, with all the electrons free to relax, and the energy is mapped on E = −Σ J e·e over pairs of unit vectors, so a positive J favours parallel spins.", "The response is on a k-mesh of 256 points, with 172 empty bands and a smearing of 0.1 eV.", "The Curie–Weiss temperature is much rougher than an ordering temperature, and can have the wrong sign where couplings compete.", "An element's sites are numbered as they come in the structure.", "The remaining notes are on the crystal's structure and ground state.", "A real form can lie above another if it is made at high pressure or temperature. DFT can also misrank two forms, as r²SCAN puts rutile above anatase, and hcp Co above bcc.", "r²SCAN leaves the 4f electron of trivalent Ce at the Fermi level, which can make an insulator a metal. A partly filled 4f shell has several states in r²SCAN, and a calculation can end in one that is up to 0.1 eV per atom above the lowest.", "r²SCAN can give a metal moments that are too large, or that the real one lacks, and can choose the wrong order."], "caution": "Some of these results are doubtful; see the notes after them.", "structure": {"cell": {"a": 6.755, "b": 5.264, "c": 11.866, "beta": 88.92}, "sites": [["Ce", "2e", -0.013, 0.25, 0.1747], ["Ce", "2e", 0.2429, 0.25, 0.8952], ["Ce", "2e", 0.2274, 0.25, 0.4236], ["Ce", "2e", 0.4977, 0.25, 0.7044], ["Ce", "2e", 0.7246, 0.25, 0.8962], ["Ce", "2e", 0.7748, 0.25, 0.4274], ["Al", "2e", -0.0047, 0.25, 0.6673], ["Al", "2e", 0.501, 0.25, 0.1561]], "relaxed_in": "r²SCAN", "starting_structure": "a measured one from the Crystallography Open Database"}, "values": {"curie_temperature_K": null}, "ground_state": {"method": "r²SCAN", "program": "dft", "energy_above_hull_meV_per_atom": 11, "magnetic_order": "ferromagnetic", "kind_of_order_is_decided_in_this_method": false}, "notes_on_the_results": {"notes": ["Because of the f moments of Ce, none of the figures below is given as a value.", "In this calculation it is a metal. Its spins are Ce1 1.10, Ce2 0.87, Ce3 1.13, Ce4 0.63, Ce5 0.82 and Ce6 1.15 μB, with what they induce around them. Spin–orbit coupling is left out, and the functional describes the f moments of Ce badly, so what follows may be far from the truth.", "The chief couplings in meV, each with the first atom's number of such neighbours: Ce4–Ce5 +17.8 (1 at 2.77 Å); Ce2–Ce4 +6.8 (1 at 2.82 Å); Ce3–Ce6 +16.0 (1 at 3.06 Å), +23.1 (2 at 3.17 Å); Ce1–Ce2 +20.3 (2 at 3.17 Å); Ce2–Ce5 −0.8 (1 at 3.25 Å), +4.9 (2 at 3.62 Å); Ce1–Ce6 +12.7 (1 at 3.30 Å); Ce1–Ce5 +7.7 (2 at 3.37 Å). They are chosen by strength, number and nearness, and the strongest left out is Ce3–Ce6 +12.1 (1 at 3.70 Å).", "All of one atom's couplings add up to: Ce1 +92.5, Ce2 +64.7, Ce3 +86.7, Ce4 +30.3, Ce5 +50.1, Ce6 +82.4 meV. The model fades them out between 7 and 14 Å, and each sum is of the faded ones, though the chief couplings are given whole. Couplings that aren't listed change these sums markedly.", "In the model this order is stable against every small turn, so no spiral, canting or other order lies lower.", "In a classical Monte Carlo (UppASD) it orders at 196 K, against 297 K in mean field. Moments this small change their size as they turn, which the model leaves out, so the temperatures may be wrong by a factor of two or more. The Curie–Weiss temperature is +287 K.", "Magnons, by UppASD's linear spin-wave theory without anisotropy: their band is 322 meV wide, and the stiffness D of ħω = Dq² is 253 meV Å², the geometric mean of three principal values that run from 210 to 310. That is an exchange stiffness A of 2.8 pJ/m. The higher magnons would be broadened by the electrons' spin flips.", "The remaining notes are on the crystal's structure and ground state.", "The crystal's relaxation moved far from the starting structure.", "Its volume ends 7% smaller than in the measured structure from which it began, which is beyond the usual error.", "The crystal lies 11 meV per atom above another structure of this formula, one from the Materials Project in space group Pm-3m.", "The magnetic order is undecided, since the lowest states are too close to rank with confidence."]}, "run_times": {"this_property": ["r²SCAN single point (16 atoms, 40 k-points, spin-polarised, light settings): 57 s on 16 vCPUs (AMD EPYC).", "r²SCAN single point with exchange couplings (16 atoms, 256 k-points, spin-polarised): 89 min on 32 vCPUs (AMD EPYC).", "UppASD, classical Heisenberg Monte Carlo temperature scan with the model's ground state and spin waves (12 spins and 2,006 couplings per cell, supercells of some thousands of spins): 25 s on 16 vCPUs (Intel Xeon).", "Together these used 48 vCPU-hours."]}}